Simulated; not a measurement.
{"formula": "Au8In3", "space_group": "C2/m", "property": "optical response and colour of a metal", "method": {"name": "r²SCAN", "program": "dft", "known_error": "In our tests on 21 metals, its reflectance near 633 nm missed the measured one by 4 percentage points in the median, but by 19 to 28 in copper, TiN and AuAl₂, and in an earlier test by 38 in VN."}, "notes": ["The spectrum is that of independent particles, without local fields or spin–orbit coupling. The free electrons' damping isn't calculated, but taken as 0.1 eV. The transitions between bands are smeared by 0.1 eV, and their lifetimes, which would smooth peaks and dips, are left out.", "A reflectance is a flat surface's at normal incidence, and the colour is that of its mirror reflection in daylight. They and ε are means over polarisations. The film is free-standing and has that mean ε, and the sunlight is AM1.5G. The sphere is far smaller than the wavelength, and a value for a range is a mean over photon energy.", "r²SCAN puts the filled d bands of Au too high, so any transitions from them begin too low, in a true metal by some tenths of an eV.", "The lowest plasmon is taken as the first energy at which ε₁ rises through zero with an ε₂ under 2, or under 5 if that zero is sharp."], "caution": "The crystal's structure or ground state is in some doubt; see the notes after the results.", "values": {"unscreened_plasma_energy_of_free_electrons_eV": 7.26, "least_unscreened_plasma_energy_over_polarisations_eV": 6.88, "polarisation_of_plasmon_and_onset": "none, as they are those of the mean ε", "lowest_plasmon_eV": null, "interband_onset_eV": null, "reflectance_percent": {"450 nm": 68, "550 nm": 75, "633 nm": 78, "650 nm": 79}, "permittivity_at_633_nm": {"ε1": -19, "ε2": 14}, "interband_ε2": {"0.5 eV": 82, "0.75 eV": 37, "1 eV": 35, "1.25 eV": 32, "1.5 eV": 23, "2 eV": 13, "3 eV": 7.1, "5 eV": 4.4}, "plasmonic_quality_−ε1/ε2_at_633_nm": 1.3, "colour_CIELAB": {"L*": 89, "a*": 0, "b*": 5, "C*": 5}, "sunlight_absorbed_by_an_opaque_piece_percent": 21, "daylight_through_a_10_nm_film_percent": 27, "width_of_hyperbolic_range_eV": 0.0, "absorption_of_a_small_sphere_in_water_um2_per_um3": {"400 to 700 nm": 18, "700 to 1350 nm": 2.4}, "mean_interband_ε2_from_800_to_2500_nm": 37}, "structure": {"cell": {"a": 9.574, "b": 4.06, "c": 10.765, "beta": 102.91}, "sites": [["Au", "4i", 0.1654, 0, 0.2697], ["Au", "4i", 0.2745, 0, 0.9082], ["Au", "4i", 0.3696, 0, 0.5444], ["Au", "4i", 0.4471, 0, 0.1785], ["In", "2a", 0, 0, 0], ["In", "4i", 0.1082, 0, 0.6422]], "relaxed_in": "r²SCAN", "starting_structure": "a calculated one from the Alexandria database"}, "ground_state": {"method": "r²SCAN", "program": "dft", "energy_above_hull_meV_per_atom": 20, "magnetic_order": "none"}, "notes_on_the_results": {"notes": ["The free electrons' plasma energy is 7.26 eV (7.5 along b, 7.4 at 11° from c and 6.9 at 24° from a). The mean ε₁ first rises through zero at 5.58 eV, but with an ε₂ of 4.5 that is too damped to count as a plasmon. With such a loss a zero counts only if its width is under a fifth of its energy, and this one's width is more than that energy. The mean ε has no plasmon up to 22 eV.", "The mean ε₂ of the transitions between bands is already over 1 at 0.3 eV, the lowest energy that is looked at, so no onset is given.", "The absorption of a small sphere of it in water has no strong, clear peak between 0.5 and 5 eV, but rises to 85 μm² per μm³ by 5 eV. The sphere's plasmon needs ε₁ near −3.5 and a small ε₂.", "From 5.44 eV to 5.80 eV, ε₁ is negative for one polarisation and positive for another, and that is the widest of several such stretches. But to count as hyperbolic it has to be larger in size than ε₂ in both, and no such range is 0.05 eV wide. Within that stretch it comes nearest at 5.63 eV, where ε is −0.17 + 4.6i at 30° from c and 0.18 + 4.4i at 17° from a.", "The remaining notes are on the crystal's structure and ground state.", "Another structure of this formula, one built by analogy with a form of Au₈Al₃, in space group R-3c, lies 10 meV per atom below the crystal."]}, "run_times": {"this_property": ["r²SCAN single point with independent-particle optics (11 atoms, 384 k-points, 192-point k-mesh for the optics, 157 bands, k·p interpolation between the k-points): 72 s on 16 vCPUs (AMD EPYC)."]}}